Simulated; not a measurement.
{"formula": "TiSe5", "space_group": "Cmcm", "property": "Seebeck coefficient against doping and temperature", "of": {"carriers": "electrons"}, "method": {"name": "Boltzmann equation at a constant relaxation time, on r²SCAN's bands with spin–orbit coupling and without rVV10", "program": "The DFT code and BoltzTraP2 26.3.1", "known_error": "In our tests on six undoped semimetals at 300 K, it had the wrong sign in four, and missed the measured coefficients by 9 to 177 μV/K. In later tests with the DFT code on ScAs and WSi₂, whose bands overlap by over 1 eV, it had the right signs, and missed their small coefficients by up to 7 μV/K. In our tests on 18 doped crystals with gaps under 1 eV in r²SCAN, it missed 76 measured coefficients by 24 μV/K in the median, and nine in ten by under 100. Our checks add no k-points between the lines that a note describes, so a value can occasionally be off by several times what they show, above all where many bands cross near an edge, as in a supercell."}, "notes": ["Each mass is that of one parabolic band with as many electrons and the same conductivity or Seebeck coefficient. Those are of the electrons alone, and count the undoped crystal's own among them.", "While one sign of carrier conducts, the coefficient depends on how the relaxation time changes with energy, and not on its length. The second set of values has scattering in proportion to the density of states, which in doped crystals missed measurements by more, nearly always falling short, and sometimes had the wrong sign.", "The highest power factor is sought among the dopings of 10¹⁷ to 10²¹ per cm³ that give the coefficient the carriers' own sign, and leave the Fermi level within 0.5 eV of the gap.", "Doping only moves the Fermi level in the static crystal's bands, which is crude at 10²¹ per cm³. Phonon drag and polarons are left out, and whether the crystal can be so doped or so heated isn't calculated."], "caution": "Some of these results are doubtful; see the notes after them.", "structure": {"cell": {"a": 3.565, "b": 13.451, "c": 12.183}, "sites": [["Ti", "4c", 0, 0.1819, 0.25], ["Se", "4c", 0, 0.8249, 0.25], ["Se", "8f", 0, 0.284, 0.0634], ["Se", "8f", 0, 0.4314, 0.6543]], "relaxed_in": "r²SCAN+rVV10", "starting_structure": "a calculated one, made by putting other elements into a structure from the Materials Project or the Crystallography Open Database and relaxing it with the learned potential PET-OMat"}, "values": {"net_doping_per_cm3": [1e+18, 1e+19, 1e+20, 1e+21], "seebeck_coefficient_microvolt_per_K": {"300 K": [-97, -245, -131, -31], "600 K": [-16, -66, -188, -77], "900 K": [-3, -17, -130, -116]}, "seebeck_coefficient_with_scattering_by_density_of_states_microvolt_per_K": {"300 K": [57, null, -31, 29], "600 K": [102, 88, -35, 6], "900 K": [95, 95, 68, -5]}, "seebeck_coefficient_by_axis_microvolt_per_K": {"a": {"300 K": [-165, -254, -127, -17], "600 K": [-60, -108, -185, -56], "900 K": [-25, -40, -138, -91]}, "b": {"300 K": [-7, -219, -157, -128], "600 K": [-100, -153, -284, -160], "900 K": [-176, -193, -277, -182]}, "c": {"300 K": [77, -206, -150, -65], "600 K": [73, 31, -196, -125], "900 K": [40, 28, -105, -164]}}, "conductivity_over_relaxation_time_1e18_per_ohm_m_s": {"300 K": [1.2, 3.1, 21, 89], "600 K": [6.8, 6.9, 16, 79], "900 K": [14, 14, 17, 68]}, "conductivity_over_relaxation_time_by_axis_1e18_per_ohm_m_s": {"a": {"300 K": [2.6, 7.6, 53, 200], "600 K": [14, 14, 37, 170], "900 K": [27, 28, 35, 140]}, "b": {"300 K": [0.017, 0.032, 0.2, 2.5], "600 K": [0.088, 0.091, 0.24, 2.6], "900 K": [0.2, 0.21, 0.33, 2.5]}, "c": {"300 K": [1.0, 1.6, 11, 70], "600 K": [6.7, 6.2, 9.9, 68], "900 K": [15, 15, 14, 65]}}, "undoped_seebeck_coefficient_microvolt_per_K": {"300 K": -26, "600 K": -11, "900 K": -1}, "undoped_seebeck_coefficient_with_scattering_by_density_of_states_microvolt_per_K": {"300 K": 99, "600 K": 104, "900 K": 95}, "undoped_seebeck_coefficient_by_axis_microvolt_per_K": {"a": {"300 K": -100, "600 K": -54, "900 K": -24}, "b": {"300 K": 52, "600 K": -94, "900 K": -174}, "c": {"300 K": 135, "600 K": 77, "900 K": 42}}, "undoped_conductivity_over_relaxation_time_1e18_per_ohm_m_s": {"300 K": 1.2, "600 K": 6.9, "900 K": 14}, "undoped_conductivity_over_relaxation_time_by_axis_1e18_per_ohm_m_s": {"a": {"300 K": 2.4, "600 K": 14, "900 K": 27}, "b": {"300 K": 0.018, "600 K": 0.088, "900 K": 0.2}, "c": {"300 K": 1.1, "600 K": 6.8, "900 K": 15}}, "undoped_carriers_of_each_sign_per_cm3": {"300 K": 1.9e+18, "600 K": 1.7e+19, "900 K": 4.8e+19}, "fermi_level_above_the_conduction_band_bottom_eV": {"300 K": [-0.05, -0.01, 0.07, 0.22], "600 K": [-0.08, -0.07, 0.02, 0.19], "900 K": [-0.12, -0.11, -0.05, 0.16]}, "conductivity_mass_in_electron_masses": {"300 K": [0.094, 0.098, 0.13, 0.32], "600 K": [0.17, 0.17, 0.19, 0.36], "900 K": [0.27, 0.27, 0.28, 0.41]}, "seebeck_mass_in_electron_masses": {"300 K": [0.81, 0.83, 1.1, 1.0], "600 K": [1.1, 1.1, 1.2, 1.3], "900 K": [1.3, 1.3, 1.3, 1.5]}, "highest_power_factor_over_relaxation_time_1e10_W_per_m_K2_s": {"300 K": 37, "600 K": 70, "900 K": 95}, "doping_at_that_power_factor_per_cm3": {"300 K": 1e+20, "600 K": 3e+20, "900 K": 7e+20}, "seebeck_coefficient_at_that_power_factor_microvolt_per_K": {"300 K": -116, "600 K": -146, "900 K": -134}, "gap_of_these_bands_eV": 0.08}, "ground_state": {"method": "r²SCAN+rVV10", "program": "dft", "energy_above_hull_meV_per_atom": 4, "magnetic_order": "none"}, "notes_on_the_results": {"notes": ["The undoped crystal's own electrons and holes change the coefficient by 10 μV/K or more up to 10¹⁹ per cm³ at 300 K, up to 10²⁰ at 600 K and up to 10²⁰ at 900 K, and the second set's often at heavier doping and lower temperature too. Those values hang on the gap, and on giving electrons and holes the same relaxation time. r²SCAN usually makes a gap too narrow.", "The bands have a gap of 0.08 eV, against a gap or overlap of under 0.05 eV without spin–orbit coupling. A narrow gap or an overlap can change much with the method, and these results with it.", "The sums count the calculated bands' states within 1.2 eV of the band edges, with BoltzTraP2's limit on the Fermi function's argument (fd._FD_XMAX) set to 60. For the second set, our script finds the mean squared velocity at each energy in bins of 0.005 meV, on up to eight randomly shifted k-meshes.", "BoltzTraP2 interpolated the bands from 2,199 k-points that symmetry leaves distinct, and misses further points near the edges by about 1 meV. The crystal's lattice planes lie up to 12.2 Å apart, so each k-point near a band edge was put on a line of 12 across the zone, at right angles to those planes. As a check, the sums were repeated with lines of half as many, and with a Fourier series that is smoother from one line to the next, and on a coarser mesh of the interpolated bands, each time with other random shifts. That changes the given tables of Seebeck coefficients and conductivities by 5% or less, with a coefficient's size taken as at least 86 μV/K and at most 500. Any that it changes by over 5%, or doesn't give, is null, as is an axis's coefficient wherever its conductivity is. So is any mass or power factor that rests on one, or itself changes by over 10%, or whose best doping isn't settled.", "If the real crystal has a gap, even HSE06 may leave it too narrow or closed, since the structure was relaxed without one, which can move the bonds that set it.", "The undoped values hang on the gap, and the coefficient above all on the assumption that electrons and holes have the same relaxation time. At 300, 600 and 900 K the two sets disagree even in its sign, so the bands alone don't settle it.", "The values without an axis are for grains of all orientations side by side. It can conduct under 5% as well along b as it does at best, so the coefficient there is of little use, and a few carriers of the other sign can set it.", "The remaining notes are on the crystal's structure and ground state.", "The ground state's bands, in r²SCAN+rVV10, touch or overlap only slightly, and that functional can close a real gap."]}, "run_times": {"this_property": ["r²SCAN single point, 2 runs (12 atoms): 11 s (40 k-points) and 23 s (225 k-points) on 4 vCPUs (AMD EPYC).", "r²SCAN single point with band energies, 3 runs (12 atoms, 80 k-points): from 13 s (bands at 74 k-points) to 33 s (bands at 501 k-points) on 16 vCPUs (AMD EPYC), summing to 64 s.", "r²SCAN single point with band energies, 2 runs (12 atoms, 80 k-points): 19 s (bands at 36 k-points) and 24 s (bands at 44 k-points) on 4 vCPUs (AMD EPYC).", "r²SCAN+SOC single point with band energies, 14 runs (12 atoms, 80 k-points): from 38 s (bands at 48 k-points) to 3.6 min (bands at 203 k-points) on 16 vCPUs, summing to 29 min.", "BoltzTraP2, band interpolation and Boltzmann transport, 2 runs (12 atoms, 9 bands, 2,199 irreducible k-points): 2.1 to 3.4 min each on 16 vCPUs (AMD EPYC).", "BoltzTraP2, band interpolation and Boltzmann transport, 2 runs (12 atoms, 9 bands): 48 s (2,199 irreducible k-points) and 1.7 min (1,920 irreducible k-points) on 4 vCPUs.", "Together these used 9.8 vCPU-hours."]}}